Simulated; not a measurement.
{"formula": "CuBeGaSe3", "space_group": "Cm", "property": "point defect", "of": {"defect": "Li on Be's site"}, "method": {"name": "r²SCAN supercell at one k-point, searched from several starting structures in PBEsol, corrected for its size, and set against HSE06's band edges", "program": "VASP 6.6.1, with our DFT code for the band edges and the permittivity, and pydefect 0.10.1 for the correction", "known_error": "Twenty-four acceptors' levels were 0.26 eV from measured ones on average, and mostly too deep; formation energies were 0.5 eV off for Schottky and Frenkel pairs, nearly all in halides, and a like calculation of neutral oxygen vacancies was 0.8 eV off."}, "notes": ["Charges from +1 to −1 were calculated, in a supercell of 54 atoms whose images lie 11.5 Å apart. There, at one mean-value k-point, away from Γ, VASP relaxed eight defect structures with PBEsol, and then, with r²SCAN, the best at each charge that the defect held. A relaxation stops, often at its first step in the second functional, once it is predicted to gain under 4 meV more in the first or 8 meV in the second, and that gain is counted. One that runs out of steps may have up to 50 meV left. The size correction (after Kumagai and Oba) uses a static permittivity of 9.7 to 10.3 by axis.", "Only the nearest neighbours are listed, so longer bonds may be left out.", "The remaining notes are on the crystal's structure and ground state.", "r²SCAN puts Cu's and Ag's filled d levels too high, so such a compound's gap is typically 0.6 to 1.1 eV too narrow, and can close."], "caution": "Some of these results are doubtful; see the notes after them.", "values": {"host_band_gap_eV": 1.79, "stable_charges": [0, -1], "further_charges_may_be_stable": true, "transition_levels": [{"charges": "0/-1", "above_valence_band_eV": null, "below_conduction_band_eV": null}], "formation_energy_with_fermi_level_at_valence_band_top_eV": {"0": null, "-1": 0.66}, "formation_energy_with_fermi_level_in_mid_gap_eV": -0.24, "growth_for_these_energies": {"favours_the_defect": "most", "chemical_potentials_from_elements_at_0_K_eV": {"Li": -2.4, "Be": -1.88}, "in_equilibrium_with": ["the phases into which the crystal would decompose, in its place", "solid BeSe from the Materials Project", "solid CuGaSe₂ from the Materials Project", "solid Cu₂GaSe₃ from OQMD", "solid LiGaSe₂ from the Materials Project"]}}, "structure": {"cell": {"a": 12.736, "b": 3.841, "c": 5.482, "beta": 115.42}, "sites": [["Cu", "2a", 0, 0, 0], ["Be", "2a", 0.3395, 0, 0.3417], ["Ga", "2a", 0.6694, 0, 0.6829], ["Se", "2a", 0.1771, 0, 0.4139], ["Se", "2a", 0.4933, 0, 0.7338], ["Se", "2a", 0.8373, 0, 0.1153]], "relaxed_in": "r²SCAN", "starting_structure": "a calculated one, made by putting other elements into a structure from the Materials Project or the Crystallography Open Database and relaxing it with the learned potential PET-OMat"}, "ground_state": {"method": "r²SCAN", "program": "our DFT code", "energy_above_hull_meV_per_atom": 27, "magnetic_order": "none"}, "notes_on_the_results": {"notes": ["Aligned by the mean electrostatic potential, HSE06's valence-band top lies 0.58 eV below r²SCAN's, and its conduction-band bottom 0.18 eV above r²SCAN's, whose gap is 1.03 eV with the supercell's settings. Unless it is said below, a deep level stays put while those edges move, so its depth changes by that edge's shift.", "The level (0/−1) isn't settled: at a charge of 0, the search for a trapped hole found only one that has at most a quarter of its orbital on any one atom, and whose depth this method can't give. It isn't known whether the defect can turn positive.", "At a charge of −1, it has 4 Se at 2.36 to 2.41 Å, where Be had 4 Se at 2.20 to 2.28 Å.", "These energies put the crystal 27 meV per atom above its competing phases of other formulas, which is within the functional's error, so it is taken as level with them, which narrows the chemical potentials' range or fixes them.", "These further numbers aren't settled. By r²SCAN's own states, at 0 and −1, (0/−1) lies 0.04 eV inside the valence band. A carrier in a wide orbital is counted from its band edge there, and moves with it from r²SCAN to HSE06. The energy of a hole in a wide orbital depends on the cell. At its one k-point, the perfect crystal's highest filled level lies 0.23 eV below the valence-band top. At a charge of 0 the search for a trapped hole found one that is bound by 0.26 eV, but only 22% of it lies on its leading atom. The distortion that traps the hole costs 0.10 eV, so that its light would peak at 1.43 eV.", "These numbers aren't settled, and are only for information. With the Fermi level at the valence-band top, the formation energy came out at 0.54 eV or less at a charge of 0. A bound isn't a run's energy, but that of the next charge with a weakly bound carrier added.", "With the Fermi level less than 1.13 eV below the conduction-band bottom its energy is below zero, so it would form until it had pushed the Fermi level back."]}, "run_times": {"this_property": ["Our DFT code, r²SCAN single point (6 atoms, 72 k-points): 5 s on 4 vCPUs (AMD EPYC 9R45).", "Our DFT code, HSE06 single point with band energies (6 atoms, 135 k-points, bands at 4 k-points): 91 s on 16 vCPUs (AMD EPYC).", "Our DFT code, r²SCAN single point with band energies (6 atoms, 144 k-points, bands at 4 k-points): 9 s on 4 vCPUs (AMD EPYC).", "Our DFT code, r²SCAN DFPT Γ-point phonons, permittivity and Born charges with their ground state (6 atoms, 192 k-points, 1,296-point k-mesh for the density and further k-points of its own for the field's response): 2.0 min on 16 vCPUs (AMD EPYC).", "pydefect, finite-size charge corrections, 11 runs: 2 to 3 s each on 4 vCPUs, summing to 24 s.", "Its runs, timed or not, include those on the perfect crystal, and any on an element, but not those behind its hull of competing phases."]}}